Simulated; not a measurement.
{"formula": "YAg2Zn3", "space_group": "P6/mmm", "property": "optical response and colour of a metal", "method": {"name": "r²SCAN", "program": "dft", "known_error": "In our tests on 21 metals, its reflectance near 633 nm missed the measured one by 4 percentage points in the median, but by 19 to 28 in copper, TiN and AuAl₂, and in an earlier test by 38 in VN."}, "notes": ["The spectrum is that of independent particles, without local fields or spin–orbit coupling. The free electrons' damping isn't calculated, but taken as 0.1 eV. The transitions between bands are smeared by 0.1 eV, and their lifetimes, which would smooth peaks and dips, are left out.", "A reflectance is a flat surface's at normal incidence, and the colour is that of its mirror reflection in daylight. They and ε are means over polarisations. The film is free-standing and has that mean ε, and the sunlight is AM1.5G. The sphere is far smaller than the wavelength, and a value for a range is a mean over photon energy. The dip is the lowest clear local minimum from 390 to 750 nm, and its place is only rough.", "r²SCAN puts the filled d bands of Ag too high, so any transitions from them begin too low, in a true metal by some tenths of an eV.", "The lowest plasmon is taken as the first energy at which ε₁ rises through zero with an ε₂ under 2, or under 5 if that zero is sharp. The strongest peak of energy loss can lie far higher. Over 8 eV ε₁ often grazes zero, so the plasmon can be many eV wide, and another zero could have counted. Its energy hasn't been tested against measurement."], "values": {"unscreened_plasma_energy_of_free_electrons_eV": 5.38, "least_unscreened_plasma_energy_over_polarisations_eV": 4.98, "polarisation_of_plasmon_and_onset": "along c", "lowest_plasmon_eV": 10.28, "interband_onset_eV": null, "reflectance_percent": {"450 nm": 41, "550 nm": 50, "633 nm": 65, "650 nm": 66}, "permittivity_at_633_nm": {"ε1": -8.6, "ε2": 10}, "dip_in_reflectance": {"wavelength_nm": 470, "reflectance_percent": 40}, "interband_ε2": {"0.5 eV": 134, "0.75 eV": 46, "1 eV": 22, "1.25 eV": 15, "1.5 eV": 14, "2 eV": 8.9, "3 eV": 10, "5 eV": 6.8}, "plasmonic_quality_−ε1/ε2_at_633_nm": 0.85, "colour_CIELAB": {"L*": 77, "a*": 8, "b*": 11, "C*": 14}, "sunlight_absorbed_by_an_opaque_piece_percent": 33, "daylight_through_a_10_nm_film_percent": 43, "width_of_hyperbolic_range_eV": 0.0, "absorption_of_a_small_sphere_in_water_um2_per_um3": {"400 to 700 nm": 25, "700 to 1350 nm": 4.7}, "mean_interband_ε2_from_800_to_2500_nm": 38}, "structure": {"cell": {"a": 5.294, "c": 4.429}, "sites": [["Y", "1a", 0, 0, 0], ["Ag", "2c", "1/3", "2/3", 0], ["Zn", "3g", 0.5, 0, 0.5]], "relaxed_in": "r²SCAN", "starting_structure": "a calculated one from the Alexandria database"}, "ground_state": {"method": "r²SCAN", "program": "dft", "energy_above_hull_meV_per_atom": 14, "magnetic_order": "none"}, "notes_on_the_results": {"notes": ["The free electrons' plasma energy is 5.38 eV (5.0 across c and 6.1 along c). The plasmon is given for light polarised along c, where the crystal conducts best. That polarisation's ε₁ first rises through zero at 2.61 eV, but with an ε₂ of 6.9 that is too damped to count as a plasmon. The lowest zero that is sharp, or has little loss, is the plasmon at 10.28 eV.", "Up to 8 eV, the mean ε₂ of the transitions between bands has a local peak of 11 at 3.8 eV. For light polarised along c, the ε₂ of the transitions between bands is already over 1 at 0.3 eV, the lowest energy that is looked at, so no onset is given. A clear window, in which it stays under 1 just above the plasmon, is looked for only where the plasmon lies under 5 eV.", "Between 0.5 and 5 eV, a small sphere of it in water absorbs with its most prominent peak at 2.34 eV, where its cross-section for each volume is 30 μm² per μm³ and ε is −3.1 + 7.1i for the polarisation that absorbs most. By 5 eV that cross-section has risen further, to 79. The sphere's plasmon needs ε₁ near −3.5 and a small ε₂.", "From 2.76 eV to 3.82 eV, ε₁ is negative for one polarisation and positive for another. But to count as hyperbolic it has to be larger in size than ε₂ in both, and no such range is 0.05 eV wide. Within that stretch it comes nearest at 3.69 eV, where ε is −2.2 + 9.5i across c and 3.9 + 15i along c."]}, "run_times": {"this_property": ["r²SCAN single point with independent-particle optics (6 atoms, 640 k-points, 82 bands, k·p interpolation between the k-points): 45 s on 4 vCPUs (AMD EPYC)."]}}